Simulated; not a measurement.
{"formula": "La4AuO4I3", "space_group": "Amm2", "property": "relaxed structure and formation energy", "method": {"name": "r²SCAN+rVV10", "program": "our DFT code", "known_error": "On layered crystals in our tests, it missed measured formation enthalpies by 0.08 eV per atom and volumes by 1.9% on average. Its competing phases and elements may have used any of our builds. Put on one zero, their energies agreed within 0.13 meV per atom in nine of ten, but about one magnetic run in fifty ended in another state."}, "notes": ["The values with spin–orbit coupling rest on a further run, with no atom moved. All the others leave it out. In our tests on six compounds, our DFT code and VASP differed by 0.01 eV per atom on average in the coupling's effect on the formation energy.", "The hull is built from a list of measured and predicted phases of these elements, in the same method. Most of those were relaxed by a learned potential and then loosely by DFT, which in a few left the potential's cell as it was.", "In our tests the cohesive energies of 22 transition metals missed by 0.4 eV per atom on average, and a compound carries its elements' errors in proportion.", "A label such as La1 counts that element's sites, in the structure's order.", "Our list of phases has no other structure of this formula, so none was compared.", "In our tests on compounds of Rh, Ir, Pd, Pt or Au with oxygen or a halogen, the gap in r²SCAN+rVV10 was typically 30 to 50% narrower than HSE06's, which may itself be too wide.", "With spin–orbit coupling a gap in r²SCAN+rVV10 is usually too narrow, so it needn't be nearer the real one than the gap without."], "values": {"formation_energy_eV_per_atom": -2.889, "energy_above_hull_meV_per_atom": 41, "cohesive_energy_eV_per_atom": 5.93, "band_gap_eV": 2.88, "gap_is_direct": false, "least_direct_gap_eV": 3.15, "density_g_per_cm3": 6.86, "volume_Å3_per_atom": 24.17, "magnetic_order": "none", "formation_energy_with_spin_orbit_eV_per_atom": -2.873, "band_gap_with_spin_orbit_eV": 2.71, "least_direct_gap_with_spin_orbit_eV": 3.02, "dimensions_of_bonding": 2, "is_polar": true, "nearest_neighbours_Å": {"La–O": 2.37, "La–Au": 3.34, "La–I": 3.44}, "neighbours": {"La1": "4 O at 2.38 Å and 4 I at 3.46 Å [LaO₄I₄ square antiprism; 1 more I at 4.05 Å]", "La2": "4 O at 2.37 Å, 5 I (4 at 3.53 and 1 at 4.28 Å), 8 La (4 at 3.77 and 4 at 4.15 Å) and 1 Au at 4.08 Å", "La3": "4 O (1 at 2.39, 2 at 2.40 and 1 at 2.42 Å), 2 Au at 3.34 Å, 4 I (2 at 3.44, 1 at 4.16 and 1 at 4.27 Å) and 8 La at 3.77 to 4.26 Å", "Au": "4 La at 3.34 Å", "O1, O2 and O3": "4 La at 2.37 to 2.42 Å", "I1": "6 La (4 at 3.44, 1 at 4.05 and 1 at 4.28 Å)", "I2": "6 La (4 at 3.46 to 3.53 and 2 at 4.16 to 4.27 Å)"}, "lowest_mixture_of_other_formulas": [{"formula": "LaOI", "space_group": "P4/nmm", "share_of_atoms": 0.75, "formation_energy_eV_per_atom": -3.103, "structure_is_from": "the Materials Project"}, {"formula": "La2O3", "space_group": "P-3m1", "share_of_atoms": 0.139, "formation_energy_eV_per_atom": -3.738, "structure_is_from": "the Materials Project"}, {"formula": "LaAu3", "space_group": "Cmcm", "share_of_atoms": 0.111, "formation_energy_eV_per_atom": -0.751, "structure_is_from": "our own calculations"}], "energy_above_that_mixture_meV_per_atom": 41}, "structure": {"cell": {"a": 4.148, "b": 8.301, "c": 16.846}, "sites": [["La", "2a", 0, 0, 0], ["La", "2a", 0, 0, 0.4945], ["La", "4e", 0.5, 0.2436, 0.6381], ["Au", "2a", 0, 0, 0.7369], ["O", "2b", 0.5, 0, 0.0691], ["O", "2b", 0.5, 0, 0.5626], ["O", "4d", 0, 0.2466, 0.5659], ["I", "2a", 0, 0, 0.2406], ["I", "4e", 0.5, 0.2379, 0.885]], "relaxed_in": "r²SCAN+rVV10", "before_relaxation": {"source": "a calculated one, made by putting other elements into a structure from the Materials Project or the Crystallography Open Database and relaxing it with the learned potential PET-OMat", "space_group": "Amm2", "cell": {"a": 4.135, "b": 8.279, "c": 19.273}, "sites": [["La", "2a", 0, 0, 0], ["La", "2a", 0, 0, 0.4988], ["La", "4e", 0.5, 0.2475, 0.6243], ["Au", "2a", 0, 0, 0.7139], ["O", "2b", 0.5, 0, 0.0627], ["O", "2b", 0.5, 0, 0.5605], ["O", "4d", 0, 0.2497, 0.5618], ["I", "2a", 0, 0, 0.2253], ["I", "4e", 0.5, 0.2485, 0.899]]}}, "notes_on_the_results": {"notes": ["DFT reaches this structure both by itself and after a learned potential has taken the relaxation's first steps. No distortion of lower symmetry was looked for, except any that an order of spins or orbitals brings, so the crystal may be unstable against one.", "Through its 4 O and 4 I, La1 shares faces with 8 La, and corners with 8 La. Through its 4 O and 5 I, La2 shares faces with 8 La, edges with 4 La, and corners with 4 La. Through its 4 O and 4 I, La3 shares faces with 5 La, edges with 4 La, and corners with 7 La. That count leaves out Au.", "The strongest bonds, judged by their lengths, form layers, and the shortest contact between those is Au–I at 3.80 Å.", "The formation energy is relative to double hcp La, fcc Au, O₂ molecules and solid I₂.", "No moments survive from a start with parallel spins.", "The band gap is indirect, from a point near k = (0, 0.33, 1) to the zone-boundary point k = (0.5, 0, 0). The least direct gap lies at the zone-boundary point k = (0.5, 0, 0). Here k is in the reciprocal axes of the conventional cell."]}, "run_times": {"relaxation_and_ground_state": ["Our DFT code, r²SCAN+rVV10 single point, 3 runs (12 atoms): from 19 s (24 k-points) to 53 s (32 k-points, spin-polarised) on 4 vCPUs (Intel Xeon), summing to 2.0 min.", "Our DFT code, r²SCAN+rVV10 relaxation, 3 runs (12 atoms): from 27 s (24 k-points, 2 steps) to 70 s (32 k-points, 7 steps) on 4 vCPUs (Intel Xeon), summing to 2.4 min.", "Our DFT code, r²SCAN+rVV10 relaxation (12 atoms, 168 k-points, 2 steps): 21 s on 16 vCPUs (Intel Xeon).", "Our DFT code, r²SCAN+rVV10 single point with band energies (12 atoms, 32 k-points, bands at 56 k-points): 21 s on 16 vCPUs (Intel Xeon).", "Our DFT code, r²SCAN+rVV10 single point with band energies (12 atoms, 32 k-points, bands at 11 k-points): 28 s on 4 vCPUs (Intel Xeon).", "Our DFT code, r²SCAN+rVV10+SOC single point with band energies, 2 runs (12 atoms, 24 k-points): 22 s (bands at 11 k-points) and 37 s (with a search for the band edges over many further k-points) on 16 vCPUs (Intel Xeon).", "Together these used 46 vCPU-minutes."]}}